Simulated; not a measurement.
{"formula": "CoPt5Cu4", "space_group": "P4/mmm", "property": "magnetic ground state among collinear orders", "method": {"name": "r²SCAN", "program": "dft", "known_error": "On metals of V to Ni other than oxides and halides in our tests, it told rightly whether a magnet has a net moment or is an antiferromagnet in 82 of 96, made strong magnets' net moments 14% too large on average, and gave moments to 13 of 22 that have no magnetic order. Its competing phases and elements may have used any of our builds. Put on one zero, their energies agreed within 0.13 meV per atom in nine of ten, but about one magnetic run in fifty ended in another state."}, "notes": ["The moments are spins alone, and a site's is that within a sphere whose radius is about 0.4 of its atom's shortest bond.", "A label such as Pt2 counts that element's sites, in the structure's order.", "The values with spin–orbit coupling rest on a further run, with no atom moved and the spins started along c. All the others leave it out.", "Moments that are too large can reverse the polarisation's sign, as they do in iron.", "r²SCAN puts the magnetic metals Cr, Fe and Co too low in energy beside many of their compounds, so one that has been made can seem unstable, most of all where that element is among its competing phases.", "In our tests r²SCAN made most magnetic metals' net moments too large, a few by over half. A weak moment can be several times too large, and even a large one may not be real."], "caution": "Some of these results are doubtful; see the notes after them.", "structure": {"cell": {"a": 2.738, "c": 17.947}, "sites": [["Co", "1a", 0, 0, 0], ["Pt", "1d", 0.5, 0.5, 0.5], ["Pt", "2h", 0.5, 0.5, 0.0991], ["Pt", "2h", 0.5, 0.5, 0.3001], ["Cu", "2g", 0, 0, 0.2008], ["Cu", "2g", 0, 0, 0.4001]], "relaxed_in": "r²SCAN", "starting_structure": "a calculated one from the Alexandria database"}, "values": {"magnetic_order": "ferromagnetic", "kind_of_order_is_decided_in_this_method": false, "net_moment_μB_per_formula_unit": 2.84, "magnetisation_T": 0.25, "site_moments_μB": {"Co": 2.26, "Pt2": 0.27, "Pt3": 0.04}, "spin_polarisation_at_fermi_level_percent": -26, "with_spin_orbit": {"sizes_of_spin_moments_μB": {"Co": 2.24, "Pt": {"from": 0.03, "to": 0.27}}, "net_spin_moment_μB_per_formula_unit": 2.86}, "without_it_on_the_same_k_points": {"sizes_of_spin_moments_μB": {"Co": 2.25, "Pt": {"from": 0.03, "to": 0.27}}, "net_spin_moment_μB_per_formula_unit": 2.89}, "list_of_orders": [{"order": "spins opposed in none of the Co–Co pairs at 2.74 Å and all at 17.90 Å", "energy_meV_per_magnetic_atom": -0.3}, {"order": "parallel spins", "energy_meV_per_magnetic_atom": 0}, {"order": "spins opposed in none of the Co–Co pairs at 2.74 Å and half at 17.90 Å", "energy_meV_per_magnetic_atom": 0.8}, {"order": "spins opposed in 1/4 of the Co–Co pairs at 2.74 Å and all at 17.90 Å", "energy_meV_per_magnetic_atom": 56}, {"order": "spins opposed in all of the Co–Co pairs at 2.74 Å and none at 17.90 Å", "energy_meV_per_magnetic_atom": 125}]}, "ground_state": {"method": "r²SCAN", "program": "dft", "energy_above_hull_meV_per_atom": 18}, "notes_on_the_results": {"notes": ["By their coarse meshes of k-points, the list's energies can be several meV off.", "The polarisation is averaged over about 0.1 eV, and is negative since it favours the minority spin.", "The magnetic order is undecided, since the lowest states are too close to rank with confidence. One of them has opposed spins and no net moment, and the values are for another.", "This is the lowest state found from 11 collinear starts. The list's distances and energies, per Co, are from rougher runs with fewer k-points, on the structure relaxed from parallel spins. With the two compared states relaxed and with the full k-points, the best other state lies 2.5 meV per Co higher. The list leaves out further states, from +57 up."]}}